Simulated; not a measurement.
{"formula": "CuTaF6", "space_group": "R-3", "property": "phonon spectrum", "method": {"name": "harmonic phonons by finite displacements in r²SCAN", "program": "The DFT code for the forces and phonopy 4.13 for the interpolation, with our own scripts for the force constants and sums", "known_error": "In our tests of r²SCAN on insulators without moments, the highest optical frequency at Γ, without any longitudinal shift, was typically 1.3% from the measured one (91 crystals) and the entropy at 298 K 1.2% (62), with nine in ten within about 6 and 4%, but one soft polar mode was 30% too low."}, "notes": ["The force constants are from frozen waves at 4 distinct wavevectors, on a superlattice that is at least 10 Å across.", "The LO–TO splitting is from Born charges and ε∞ found by perturbation theory with r²SCAN.", "The sums over the modes are given whether or not the crystal survives to each temperature, and leave out anharmonicity and thermal expansion.", "An instability between the calculated wavevectors could be missed, as could a weak one to a uniform strain.", "The Debye temperature is that of a Debye spectrum with the same mean frequency, and can lie far from the usual one, which rests on the sound waves.", "Wavevectors q are in the reciprocal axes of the conventional cell.", "The values leave out spin–orbit coupling.", "The remaining notes are on the crystal's structure and ground state.", "r²SCAN puts Cu's and Ag's filled d levels too high, so such a compound's gap is typically 1 to 2 eV too narrow, and can close."], "caution": "Some of these results are doubtful; see the notes after them.", "values": {"has_imaginary_modes": false, "highest_frequency_cm-1": 644, "optical_frequencies_at_gamma_cm-1": [83, 83, 96, 96, 102, 133, 133, 158, 182, 217, 226, 226, 263, 263, 272, 542, 542, 543, 543, 553, 644], "frequencies_at_zone_boundary_cm-1": {"q = (0, 1/2, 1)": [32, 32, 43, 71, 84, 96, 103, 106, 114, 140, 155, 192, 216, 243, 247, 259, 265, 274, 543, 552, 553, 573, 588, 623], "q = (0, 0, 3/2)": [35, 35, 70, 70, 73, 81, 126, 126, 130, 130, 180, 201, 201, 204, 225, 268, 272, 272, 517, 517, 564, 564, 630, 632], "q = (1/2, 0, 1/2)": [40, 47, 60, 68, 72, 74, 123, 127, 135, 141, 150, 164, 204, 234, 236, 259, 269, 285, 521, 523, 566, 569, 612, 632]}, "dispersion_cm-1": {"(ζ, 0, 0)": {"ζ = 0": [0, 0, 0, 83, 83, 96, 102, 104, 133, 139, 158, 182, 217, 226, 252, 263, 263, 272, 542, 543, 543, 553, 609, 644], "ζ = 3/8*": [30, 37, 51, 68, 71, 90, 114, 119, 134, 144, 149, 174, 201, 234, 243, 262, 268, 281, 528, 529, 562, 564, 608, 636], "ζ = 3/4*": [27, 46, 62, 69, 72, 90, 103, 125, 130, 144, 162, 187, 212, 222, 232, 265, 268, 277, 521, 541, 549, 571, 613, 632], "ζ = 9/8*": [25, 40, 54, 71, 74, 91, 106, 119, 133, 142, 167, 199, 211, 216, 225, 269, 269, 273, 524, 526, 558, 563, 620, 636], "ζ = 3/2": [32, 32, 43, 71, 84, 96, 103, 106, 114, 140, 155, 192, 216, 243, 247, 259, 265, 274, 543, 552, 553, 573, 588, 623]}, "(ζ, ζ, 0)": {"ζ = 0": [0, 0, 0, 83, 83, 96, 102, 104, 133, 139, 158, 182, 217, 226, 252, 263, 263, 272, 542, 543, 543, 553, 609, 644], "ζ = 1/6*": [5, 35, 42, 68, 75, 98, 102, 121, 137, 138, 160, 175, 199, 228, 249, 263, 270, 277, 525, 544, 548, 564, 609, 639], "ζ = 1/4*": [21, 47, 58, 68, 70, 89, 102, 129, 133, 144, 154, 165, 203, 234, 247, 259, 271, 279, 522, 545, 553, 567, 607, 633], "ζ = 1/3*": [33, 46, 56, 70, 73, 85, 102, 118, 140, 146, 150, 165, 210, 242, 245, 257, 272, 275, 525, 547, 562, 566, 601, 628], "ζ = 1/2": [32, 32, 43, 71, 84, 96, 103, 106, 114, 140, 155, 192, 216, 243, 247, 259, 265, 274, 543, 552, 553, 573, 588, 623]}, "(0, 0, ζ)": {"ζ = 0": [0, 0, 0, 83, 83, 96, 96, 112, 133, 133, 158, 210, 220, 226, 226, 263, 263, 272, 542, 542, 543, 543, 618, 644], "ζ = 3/8*": [13, 13, 23, 80, 80, 99, 99, 108, 135, 135, 162, 210, 221, 222, 222, 265, 265, 272, 532, 532, 552, 552, 619, 643], "ζ = 3/4*": [25, 25, 45, 74, 74, 100, 107, 107, 137, 137, 170, 208, 212, 212, 222, 268, 268, 271, 524, 524, 559, 559, 622, 641], "ζ = 9/8*": [32, 32, 62, 71, 71, 90, 117, 117, 136, 136, 177, 204, 204, 205, 224, 269, 271, 271, 519, 519, 563, 563, 626, 636], "ζ = 3/2": [35, 35, 70, 70, 73, 81, 126, 126, 130, 130, 180, 201, 201, 204, 225, 268, 272, 272, 517, 517, 564, 564, 630, 632]}}, "density_of_states": {"bin_width_cm-1": 40, "percent_of_modes": [6, 15, 11, 13, 5, 9, 15, 1, 0, 0, 0, 0, 0, 12, 6, 7, 0]}, "mean_frequency_cm-1": 254, "mean_frequency_by_element_cm-1": {"Cu": 111, "Ta": 170, "F": 292}, "debye_temperature_of_the_mean_frequency_K": 488, "widest_gap_cm-1": 232, "branch_groups": [{"branches": 18, "range_cm-1": [0, 285], "kinetic_energy_percent": {"F": 69, "Cu": 17, "Ta": 14}}, {"branches": 4, "range_cm-1": [517, 576], "kinetic_energy_percent": {"F": 91}}, {"branches": 2, "range_cm-1": [588, 644], "kinetic_energy_percent": {"F": 94}}], "zero_point_energy_meV_per_atom": 47.3, "vibrational_free_energy_meV_per_atom": {"50 K": 46, "100 K": 42, "200 K": 24, "298 K": -4, "600 K": -127, "1000 K": -348}, "vibrational_entropy_J_per_K_mol_atoms": {"50 K": 5.0, "100 K": 11.9, "200 K": 22.8, "298 K": 30.7, "600 K": 46.6, "1000 K": 58.9}, "isochoric_heat_capacity_J_per_K_mol_atoms": {"50 K": 7.1, "100 K": 12.8, "200 K": 18.5, "298 K": 21.2, "600 K": 23.8, "1000 K": 24.5}, "isochoric_specific_heat_at_298_K_J_per_g_K": 0.472, "mean_on_site_force_constant_N_per_m": {"Cu": 57, "Ta": 673, "F": 140}, "rms_displacement_along_one_axis_at_298_K_Å": null, "rms_displacement_along_one_axis_at_0_K_Å": null, "rms_displacement_by_axis_at_298_K_Å": null}, "structure": {"cell": {"a": 5.181, "c": 14.445}, "sites": [["Cu", "3a", 0, 0, 0], ["Ta", "3b", 0, 0, 0.5], ["F", "18f", 0.0219, 0.3772, 0.2438]], "relaxed_in": "r²SCAN", "starting_structure": "a calculated one from the Alexandria database"}, "ground_state": {"method": "r²SCAN", "program": "dft", "energy_above_hull_meV_per_atom": 55, "magnetic_order": "none"}, "notes_on_the_results": {"notes": ["No mode is imaginary at the wavevectors that were calculated. Between them the interpolation dips to 10i cm⁻¹ in a few modes, which is probably its own error. Calculated directly at q = (0, 1/6, 1/3), where it gave 10i, the lowest mode is 15 cm⁻¹.", "The optical frequencies at Γ are without the shift of the longitudinal modes, which takes none above the highest.", "The zone's boundary is listed only where a wave doubles the cell. The softest mode there has 50% of its kinetic energy on Ta, 27% on Cu and 23% on F. Cu moves furthest.", "The displacements are unsettled and may be far off, and the sums at 50 to 200 K are less sure than the rest, since they rest on the longest waves, which the interpolation makes too soft.", "The dispersion's lines are in the reciprocal axes of the conventional cell, and run from Γ up to the wave that doubles the primitive cell. A point with * is interpolated, which is least sure for the lowest branches, and can make a real mode imaginary. At ζ = 0 the longitudinal modes have their shift for that direction. Here the interpolation may well make the lowest modes too soft."]}, "run_times": {"this_property": ["r²SCAN single point, 12 runs (8 atoms): from 10 s to 20 s (both of those: 6×6×6 k-mesh) on 4 vCPUs (AMD EPYC), summing to 3.5 min.", "r²SCAN single point, 44 runs: from 9 s (16 atoms, 108 k-points) to 31 s (48 atoms, 32 k-points) on 16 vCPUs (AMD EPYC), summing to 11 min.", "r²SCAN DFPT permittivity and Born charges with their ground state (8 atoms, 6×6×6 k-mesh, further k-points of its own for the field's response): 13 s on 16 vCPUs (AMD EPYC).", "phonopy, phonon spectrum and thermal properties from given force constants (8 atoms): 4 s on 4 vCPUs (AMD EPYC).", "phonopy, phonon density of states from given force constants (8 atoms): 3 s on 4 vCPUs (AMD EPYC).", "phonopy, phonon dispersion from given force constants (8 atoms): 2 s on 4 vCPUs (AMD EPYC).", "Together these used 3.4 vCPU-hours."]}}